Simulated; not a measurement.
{"film": "amorphous In–Ga oxide (In:Ga = 1:2)", "defect": "one added H", "method": "Plane-wave PAW DFT in VASP 6.6.1, with the potentials In_d, Ga_d_GW, Zn, O and H, at 450 eV, in a periodic amorphous cell of about 72 metal atoms, made self-consistent at the one k-point (¼, ¼, ¼). Each run begins with a rough one in PBEsol, which in a charged cell gives a BRMIX warning, as it starts from neutral atoms. Every run is a single point at a structure that r²SCAN relaxed in our DFT code, in a cell that a learned potential had quenched. A defect's structure is a minimum from a search about one site. It needn't be the lowest there, nor its charge the stable one. The cell has one defect for about 100 O, and a uniform background cancels any charge. Its O are matched to the perfect film's by the least movement, which also names any vacant site, and a distance from the defect is from the nearest of that site and its H. r²SCAN and LAK are meta-GGAs, and HSE06 is a screened hybrid. A quadrupole coupling, as NMR sees it, is C_Q = eQV_zz/h, where V_zz is the largest principal value in size of the electric field gradient at the nucleus, with the atoms at rest and no spin. η is that tensor's asymmetry, from 0 to 1, and near 1 the sign of C_Q means little. Q is 2.85783 for ²H, −25.58 for ¹⁷O, 772 for ¹¹⁵In, 107 for ⁷¹Ga and 122 for ⁶⁷Zn, in mb (Pyykkö, Mol. Phys. 116, 1328, 2018), the last good to 8%. The cores are frozen, so their polarisation is left out. The atoms described are any H, any hydroxyl's O, the nearest metal to any H on metal and, where electrons are trapped, the nearby metal or pair of metals whose spheres gain most s electrons in r²SCAN. Beside an H, those must also match the metals that hold the electrons in our DFT code. If that leaves no O or no metal, the most changed one is added, which is that within 4 Å whose 1s level the defect moves most, up or down. In, Ga and Zn count as bonded to O within 2.65, 2.35 and 2.5 Å, and to H within 2.45, 2.2 and 2.25, and H to O within 1.3.", "film's_making": "The film is modelled by 8 cubic, periodic and stoichiometric cells of 180 atoms, with no surface and no hydrogen of their own. A learned potential cooled each from a melt, at 10 K/ps from 1,900 to 700 K, at no pressure. r²SCAN relaxed the cells to zero pressure, though a cube keeps a shear stress of about 1 GPa, and aged them: it put a vacancy (neutral, and +2) or a proton at each O, or a hydride beside each metal atom, relaxed, undid that and relaxed again, and kept any form that was over 0.04 eV lower with no O–O or metal–metal bond. A wider search can still find lower ones. A sputtered or ALD film isn't made so, and its structure may differ.", "known_errors": "Against PySCF's r²SCAN with all electrons in 11 small molecules, the gradients at In, Ga and Zn were on average 10 to 12% too small with the usual potentials, and 2 to 4% with semicore ones, which free the next s and p shells. With either they were about 4% too small at O, and 3% too large at H. In four cells of amorphous InGaZnO₄, semicore potentials raised In's by 10%, Ga's by 9% and Zn's by 4%. No value here is corrected for that. In five defects' cells with the usual potentials, a cutoff of 600 eV or four k-points moved an element's in r²SCAN by under 1% on average. No larger cell was tried, and no second code has repeated a film.", "lab_check": "Against seven measured couplings of Zn, Ga and O in crystalline oxides and hydroxides, r²SCAN's median miss was 20%, which misses our bar of 15%, LAK's 20% and HSE06's 18%. r²SCAN's were 20 to 26% too small at three Ga, 43% at the one Zn, and up to 17% too large at three O. With semicore potentials, which we tried afterwards, its median miss was 18%. We found none at In or H, or in a film.", "series": "Quadrupole couplings: added H atoms in amorphous In–Ga oxide (In:Ga = 1:2)", "cell": {"name": "cell 2, site 131", "atoms_with_no_defect": "In24 Ga48 O108", "side_Å": 13.1, "film's_density_g/cm³": 5.82}, "charge": "−1", "hydrogen_is": "H on metal", "atoms_within_4_Å_of_the_defect_or_described_below,_by_their_numbers_in_this_cell,_xyz_in_Å": "H 180: 0.00 0.00 0.00; Ga 37: -1.45 -0.48 0.97; In 21: 1.41 0.84 -0.91; O 78: 0.16 -0.05 -2.43; O 93: -1.80 1.35 0.94; O 170: -0.22 -1.37 2.05; O 86: 2.50 -0.19 0.71; O 131: -2.22 -1.42 -0.44; In 3: -0.63 -1.94 -1.76; O 77: 0.93 -2.55 -0.35; O 109: 1.15 2.51 0.63; Ga 54: 1.48 -1.99 1.41; O 76: -2.46 0.94 -1.99; Ga 64: -2.61 2.04 -0.52; O 179: 0.65 2.47 -2.30; Ga 36: 0.09 2.75 2.16; Ga 24: -0.99 1.50 -3.03; O 81: -0.49 1.41 3.21; O 101: -2.92 -0.77 2.25; O 97: 3.28 -0.08 -1.97; In 16: 0.34 -0.46 3.92; O 127: 2.21 -1.18 3.09", "about_this_form": ["This form came from a search for H on metal, which usually isn't the lowest at this charge: in r²SCAN a hydroxyl beside a metal–metal bond is often lower."], "nuclei": [{"nucleus": "²H of atom 180", "is": "an H on metal", "neighbours_(and_how_many_O_each_metal_has)": "Ga at 1.81 Å (4 O), In at 1.87 Å (5 O); nearest O at 2.43 and 2.44 Å", "C_Q_MHz": {"r²SCAN": 0.072, "LAK": 0.074, "HSE06": 0.075}, "η": {"r²SCAN": 0.06, "LAK": 0.05, "HSE06": 0.06}}, {"nucleus": "¹⁷O of atom 101", "is": "the most changed O within 4 Å", "neighbours_(and_how_many_O_each_metal_has)": "Ga at 1.83 Å (4 O), Ga at 1.98 Å (4 O), In at 2.08 Å (6 O)", "from_the_defect_Å": 3.77, "in_the_perfect_film": "Ga at 1.85 Å (4 O), Ga at 1.87 Å (4 O), In at 2.08 Å (5 O)", "moved_from_there_Å": 0.19, "in_the_perfect_film_in_r²SCAN": {"C_Q_MHz": 5.23, "η": 0.62}, "C_Q_MHz": {"r²SCAN": 5.46, "LAK": 5.1, "HSE06": 5.66}, "η": {"r²SCAN": 0.72, "LAK": 0.73, "HSE06": 0.72}}, {"nucleus": "⁷¹Ga of atom 37", "is": "the nearest metal to an H on metal", "neighbours": "O at 1.86, 1.86, 1.87 and 1.98 Å; H at 1.81 Å; nearest metal In at 2.97 Å", "from_the_defect_Å": 1.81, "in_the_perfect_film": "O at 1.83, 1.83, 1.85 and 1.87 Å; nearest metal In at 3.00 Å", "moved_from_there_Å": 0.24, "in_the_perfect_film_in_r²SCAN": {"C_Q_MHz": 8.3, "η": 0.72}, "C_Q_MHz": {"r²SCAN": -10.1, "LAK": -10.1, "HSE06": -10.7}, "η": {"r²SCAN": 0.77, "LAK": 0.8, "HSE06": 0.81}}], "other_atoms_within_4_Å": {"columns": "the atom (and its neighbours), its distance from the defect in Å, C_Q in MHz in the perfect film in r²SCAN, the same here in r²SCAN, LAK and HSE06, and η here in r²SCAN", "rows": ["In 21 (5 O and 1 H, was 6 O) 1.87 170 -135 -131 -141 0.81", "O 78 (In3Ga) 2.43 -2.26 1.58 1.54 1.64 0.25", "O 93 (InGa2, was Ga2) 2.44 5.14 4.69 4.49 4.86 0.98", "O 170 (InGa2) 2.48 4.93 3.98 3.72 4.17 0.55", "O 86 (In2Ga2) 2.61 -1.92 -2.09 -1.97 -2.16 0.63", "O 131 (In2Ga2) 2.68 -2.52 -2.17 -2.05 -2.23 0.50", "In 3 (6 O) 2.69 184 187 184 196 0.78", "O 77 (InGa2) 2.74 3.23 3.40 3.23 3.53 0.53", "O 109 (InGa2) 2.83 4.34 4.26 4.02 4.44 0.62", "Ga 54 (6 O) 2.85 30.6 29.2 29.6 30.0 0.14", "O 76 (Ga3) 3.30 6.40 6.41 6.06 6.59 0.33", "Ga 64 (4 O) 3.35 -11.4 -12.3 -12.4 -12.9 0.19", "O 179 (In3Ga) 3.44 2.16 1.55 1.55 1.55 0.54", "Ga 36 (4 O) 3.50 -22.8 20.4 20.5 21.1 0.96", "Ga 24 (5 O) 3.52 20.6 23.7 23.9 24.4 0.27", "O 81 (In2Ga) 3.54 5.08 5.57 5.28 5.78 0.25", "O 97 (In2Ga) 3.83 5.89 5.86 5.38 6.15 0.32", "In 16 (6 O) 3.96 197 190 188 200 0.98", "O 127 (In2Ga2) 3.98 1.78 1.79 1.68 1.85 0.55"]}, "run_times": ["r²SCAN ground state, with core levels and field gradients, in VASP, 2 runs (180 to 181 atoms): 780 to 935 s each on 16 vCPUs (AMD EPYC).", "LAK ground state, with core levels and field gradients, in VASP (181 atoms): 898 s on 16 vCPUs (Intel Xeon).", "HSE06 ground state, with core levels and field gradients, in VASP (181 atoms): 2,881 s on 16 vCPUs (Intel Xeon)."]}